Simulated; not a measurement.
{"formula": "Tl2MgSnCl6", "space_group": "P2_1/c", "property": "Bader charges", "method": {"name": "r²SCAN+rVV10, with Bader's analysis of the density", "program": "our DFT code", "known_error": "In our tests on over 100 crystals, our DFT code's and VASP's mean charges of an element differed by 0.01 e in the median, and by about 0.3 e at most, in perchlorates, where our DFT code's match a calculation with all the electrons."}, "notes": ["A Bader charge is not an oxidation state: in a salt it's usually smaller, and in an alloy it also counts how the atoms share the space.", "Our own script averages the atoms' charges, and gives any maximum of the density on a bond between two like atoms of a non-metal or metalloid to those atoms.", "The values leave out spin–orbit coupling.", "The remaining notes are on the crystal's structure and ground state.", "Without spin–orbit coupling, the gap in r²SCAN+rVV10 of a halide of Tl or Pb is typically about 10% too narrow.", "With spin–orbit coupling a gap in r²SCAN+rVV10 is usually too narrow, so it needn't be nearer the real one than the gap without."], "structure": {"cell": {"a": 7.072, "b": 7.446, "c": 12.577, "beta": 124.54}, "sites": [["Tl", "4e", 0.228, 0.0686, 0.7492], ["Mg", "2a", 0, 0, 0], ["Sn", "2d", 0.5, 0, 0.5], ["Cl", "4e", 0.1386, 0.2134, 0.4615], ["Cl", "4e", 0.2549, 0.6807, 0.4616], ["Cl", "4e", 0.3163, 0.0109, 0.2352]], "relaxed_in": "r²SCAN+rVV10", "starting_structure": "a calculated one from the Alexandria database"}, "values": {"mean_charges_e": {"Tl": 0.77, "Mg": 1.74, "Sn": 1.37, "Cl": -0.77}, "mean_basin_volumes_Å3": {"Tl": 31.0, "Mg": 5.5, "Sn": 21.3, "Cl": 30.7}}, "ground_state": {"method": "r²SCAN+rVV10", "program": "our DFT code", "energy_above_hull_meV_per_atom": 36, "magnetic_order": "none"}, "run_times": {"this_property": ["Our DFT code, r²SCAN+rVV10 single point with Bader charges (20 atoms, 72 k-points): 17 s on 16 vCPUs (Intel Xeon)."]}}